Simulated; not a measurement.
{"formula": "Na3SeF", "space_group": "Pm-3m", "property": "orbital make-up of the electronic states", "method": {"name": "r²SCAN, with Löwdin's projections of the states", "program": "our DFT code", "known_error": "In our tests on 61 crystals, our DFT code and VASP agreed within 0.05 eV on a centre and 1 point on a share nine times in ten, but another choice of orbitals often changes a share by 10 to 60% of itself, and typically moves a centre by 0.1 eV, or by 0.3 for an early metal's d and 0.7 for a metal's p."}, "notes": ["Our DFT code projects the states on free atoms' orbitals, made orthogonal by Löwdin's method, and our own script averages over energy, so counts and shares are approximate.", "A shell's centre is the mean energy of the middle 80% of its filled states, over all its element's atoms, and its marks are the means around their 10% and 90% points. Its count includes its share of the bonds, so a formally empty shell has one too.", "What a shell has below the lowest energy that is counted, as in the 2s bands of N, O and F, is left out, so its count can be short.", "Energies are from the valence-band top, and states are counted down to −12 eV. A shell may have gaps between its marks, so its centre is a mean and needn't be a level. Weight in a distant band can pull a mark far out, and the centre too.", "The shares of the highest filled and the lowest empty state are means over any states that are degenerate with them. Those within 0.3 eV can differ, since a flatter band nearby can outweigh that state.", "These states are calculated without spin–orbit coupling, which would split Se 4p.", "The remaining notes are on the crystal's structure and ground state.", "The gap in r²SCAN is typically 20 to 30% too narrow, by our tests."], "caution": "Some of these results are doubtful; see the notes after them.", "structure": {"cell": {"a": 4.478}, "sites": [["Na", "3c", 0, 0.5, 0.5], ["Se", "1a", 0, 0, 0], ["F", "1b", 0.5, 0.5, 0.5]], "relaxed_in": "r²SCAN", "starting_structure": "a calculated one from the Alexandria database"}, "values": {"filled_shells": {"Se 4p": {"electrons_per_atom": 5.3, "centre_eV": -0.81, "lower_mark_eV": -1.5, "upper_mark_eV": -0.2}, "F 2p": {"electrons_per_atom": 5.8, "centre_eV": -4.97, "lower_mark_eV": -5.1, "upper_mark_eV": -4.9}}, "shares_within_0.3_eV_of_the_valence_band_top_percent": {"Se 4p": 97, "the rest": 2}, "shares_within_0.3_eV_of_the_conduction_band_bottom_percent": {"Se 4p": 4, "the rest": 96}, "shares_of_the_highest_filled_state_percent": {"Se 4p": 99, "the rest": 1}, "shares_of_the_lowest_empty_state_percent": {"the rest": 100}}, "ground_state": {"method": "r²SCAN", "program": "our DFT code", "energy_above_hull_meV_per_atom": 17, "magnetic_order": "none"}, "notes_on_the_results": {"notes": ["The rest of the states lies in shells that aren't named, such as most elements' outer s, or in no orbital, as between the atoms. At the conduction-band bottom it is so large that the named shells are a poor description. Most metals' empty p shells aren't projected on, so their neighbours' counts and shares take in part of that weight."]}, "run_times": {"this_property": ["Our DFT code, r²SCAN single point with density of states (5 atoms, 6×6×6 k-mesh, 13×13×13 k-mesh for the density of states): 12 s on 4 vCPUs (Intel Xeon)."]}}